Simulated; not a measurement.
{"formula": "NpPd2Au3", "space_group": "Imm2", "property": "Bader charges", "method": {"name": "r²SCAN, with Bader's analysis of the density", "program": "our DFT code", "known_error": "In our tests on over 100 crystals, our DFT code's and VASP's mean charges of an element differed by 0.01 e in the median, and by about 0.3 e at most, in perchlorates, where our DFT code's match a calculation with all the electrons."}, "notes": ["A Bader charge is not an oxidation state: in a salt it's usually smaller, and in an alloy it also counts how the atoms share the space.", "Our own script averages the atoms' charges, and gives any maximum of the density on a bond between two like atoms of a non-metal or metalloid to those atoms.", "Electrons between the atoms, as in an electride, count as an atom's unless the density has a maximum there.", "The values leave out spin–orbit coupling.", "The remaining notes are on the crystal's structure and ground state.", "A partly filled 5f shell has several states in r²SCAN, and a calculation can end in one that is up to 0.1 eV per atom above the lowest, with another gap and another ranking of the magnetic orders. In our tests, r²SCAN's volumes for metals with moments on uranium, plutonium or americium ran from 6% too small to 15% too large.", "The ground state's moments on neptunium are the spins alone, without the orbital moments that spin–orbit coupling brings. The real moments on neptunium, and their order, may be quite different, and in many such metals they vanish.", "DFT can miss strong correlation in the 5f bands of neptunium, so the real states at the Fermi level may be quite different.", "r²SCAN can give a metal moments that are too large, or that the real one lacks, and can choose the wrong order."], "caution": "The crystal's structure or ground state is in some doubt; see the notes after the results.", "structure": {"cell": {"a": 5.408, "b": 5.479, "c": 7.64}, "sites": [["Np", "2a", 0, 0, 0], ["Pd", "4d", 0, 0.2497, 0.3721], ["Au", "2b", 0, 0.5, 0.7445], ["Au", "4c", 0.2492, 0, 0.6209]], "relaxed_in": "r²SCAN", "starting_structure": "a guess, made by putting other elements into another crystal's structure, and relaxing or resizing it with learned potentials"}, "values": {"mean_charges_e": {"Np": 1.7, "Pd": -0.25, "Au": -0.4}, "mean_basin_volumes_Å3": {"Np": 19.9, "Pd": 16.8, "Au": 19.9}}, "ground_state": {"method": "r²SCAN", "program": "our DFT code", "energy_above_hull_meV_per_atom": 0, "magnetic_order": "antiferromagnetic", "kind_of_order_is_decided_in_this_method": false}, "notes_on_the_results": {"notes": ["The remaining notes are on the crystal's structure and ground state.", "Spin–orbit coupling takes the ground state's density of states at the Fermi level from 0.20 to 0.24 per eV per atom.", "Its orders lie further apart than couplings of spins could put them, mostly by their fillings of the 5f orbitals, so the order is in doubt."]}, "run_times": {"this_property": ["Our DFT code, r²SCAN single point with Bader charges (12 atoms, 405 k-points, spin-polarised): 13 min on 16 vCPUs (Intel Xeon)."]}}